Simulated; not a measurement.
{"formula": "RbK3S2", "space_group": "Pmc2_1", "property": "band gap", "method": {"name": "HSE06, without phonons or spin–orbit coupling, but for the values that name the coupling", "program": "dft", "known_error": "In our tests on 150 semiconductors to which it gave 1 to 4 eV, HSE06 missed the measured gap by 0.3 eV on average, and was up to about 1 eV too narrow in ionic ones."}, "structure": {"cell": {"a": 4.907, "b": 9.423, "c": 7.985}, "sites": [["Rb", "2a", 0, 0.0682, 0], ["K", "2a", 0, 0.3266, 0.3748], ["K", "2b", 0.5, 0.1762, 0.6745], ["K", "2b", 0.5, 0.4254, 0.0461], ["S", "2a", 0, 0.3618, 0.7674], ["S", "2b", 0.5, 0.1432, 0.2804]], "relaxed_in": "r²SCAN+rVV10", "starting_structure": "a calculated one from the Alexandria database"}, "values": {"band_gap_eV": 3.41, "gap_type": "direct", "valence_top_at": "Γ", "conduction_bottom_at": "Γ", "least_direct_gap_eV": 3.41, "band_gap_with_spin_orbit_eV": 3.4}, "ground_state": {"method": "r²SCAN+rVV10", "program": "dft", "energy_above_hull_meV_per_atom": 6, "band_gap_eV": 2.89, "magnetic_order": "none"}, "notes_on_the_results": {"notes": ["The gap with spin–orbit coupling is HSE06's, less the 0.01 eV that the coupling takes from the gap in r²SCAN on this structure."]}, "run_times": {"this_property": ["HSE06 single point with band energies (12 atoms, 45 k-points, bands at 7 k-points): 32 s on 16 vCPUs (Intel Xeon).", "r²SCAN single point, 2 runs (12 atoms): 11 s (45 k-points) and 19 s (108 k-points) on 4 vCPUs (Intel Xeon).", "r²SCAN single point with band energies (12 atoms, 45 k-points, bands at 54 k-points): 11 s on 16 vCPUs (Intel Xeon).", "r²SCAN single point with band energies (12 atoms, 45 k-points, bands at 4 k-points): 15 s on 4 vCPUs (Intel Xeon).", "r²SCAN+SOC single point with band energies (12 atoms, 45 k-points, with a search for the band edges over many further k-points): 76 s on 16 vCPUs (Intel Xeon).", "Together these used 35 vCPU-minutes.", "Of these, the runs added for a study of the band edges with spin–orbit coupling (methods run: r²SCAN, r²SCAN+SOC) used 26 vCPU-minutes.", "A calculation may also rest on runs that weren't added for it."]}}